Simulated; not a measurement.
{"formula": "ScTiSi2", "space_group": "Amm2", "property": "optical response and colour of a metal", "method": {"name": "r²SCAN", "program": "dft", "known_error": "In our tests on 21 metals, its reflectance near 633 nm missed the measured one by 4 percentage points in the median, but by 19 to 28 in copper, TiN and AuAl₂, and in an earlier test by 38 in VN."}, "notes": ["The spectrum is that of independent particles, without local fields or spin–orbit coupling. The free electrons' damping isn't calculated, but taken as 0.1 eV. The transitions between bands are smeared by 0.1 eV, and their lifetimes, which would smooth peaks and dips, are left out.", "A reflectance is a flat surface's at normal incidence, and the colour is that of its mirror reflection in daylight. They and ε are means over polarisations. The film is free-standing and has that mean ε, and the sunlight is AM1.5G. The sphere is far smaller than the wavelength, and a value for a range is a mean over photon energy.", "The lowest plasmon is taken as the first energy at which ε₁ rises through zero with an ε₂ under 2, or under 5 if that zero is sharp. The strongest peak of energy loss can lie far higher. Over 8 eV ε₁ often grazes zero, so the plasmon can be many eV wide, and another zero could have counted. Its energy hasn't been tested against measurement."], "structure": {"cell": {"a": 3.643, "b": 3.731, "c": 9.625}, "sites": [["Sc", "2a", 0, 0, 0], ["Ti", "2b", 0.5, 0, 0.2802], ["Si", "2a", 0, 0, 0.7258], ["Si", "2b", 0.5, 0, 0.5615]], "relaxed_in": "r²SCAN", "starting_structure": "a calculated one from the Open Quantum Materials Database"}, "values": {"unscreened_plasma_energy_of_free_electrons_eV": 3.17, "least_unscreened_plasma_energy_over_polarisations_eV": 2.44, "polarisation_of_plasmon_and_onset": "along a", "lowest_plasmon_eV": 17.44, "interband_onset_eV": null, "reflectance_percent": {"450 nm": 44, "550 nm": 47, "633 nm": 46, "650 nm": 46}, "permittivity_at_633_nm": {"ε1": 6.2, "ε2": 16}, "interband_ε2": {"0.5 eV": 33, "0.75 eV": 32, "1 eV": 28, "1.25 eV": 24, "1.5 eV": 19, "2 eV": 16, "3 eV": 14, "5 eV": 10}, "colour_CIELAB": {"L*": 74, "a*": -2, "b*": 2, "C*": 3}, "sunlight_absorbed_by_an_opaque_piece_percent": 49, "daylight_through_a_10_nm_film_percent": 26, "width_of_hyperbolic_range_eV": 0.0, "absorption_of_a_small_sphere_in_water_um2_per_um3": {"400 to 700 nm": 13, "700 to 1350 nm": 6.1}, "mean_interband_ε2_from_800_to_2500_nm": 27}, "ground_state": {"method": "r²SCAN", "program": "dft", "energy_above_hull_meV_per_atom": 53, "magnetic_order": "none"}, "notes_on_the_results": {"notes": ["The free electrons' plasma energy is 3.17 eV (4.1 along a, 2.4 along b and 2.7 along c). The plasmon is given for light polarised along a, where the crystal conducts best. That polarisation's ε₁ first rises through zero at 1.40 eV, but with an ε₂ of 14 that is too damped to count as a plasmon. The lowest zero that is sharp, or has little loss, is the plasmon at 17.44 eV.", "For light polarised along a, the ε₂ of the transitions between bands is already over 1 at 0.3 eV, the lowest energy that is looked at, so no onset is given. A clear window, in which it stays under 1 just above the plasmon, is looked for only where the plasmon lies under 5 eV.", "At 633 nm, depending on the polarisation, it reflects 42% along a, 47% along b and 50% along c, a contrast of 8 points.", "The absorption of a small sphere of it in water has no strong, clear peak between 0.5 and 5 eV, but rises to 44 μm² per μm³ by 5 eV. The sphere's plasmon needs ε₁ near −3.5 and a small ε₂.", "From 0.37 eV to 1.40 eV, ε₁ is negative for one polarisation and positive for another, and that is the widest of several such stretches. But to count as hyperbolic it has to be larger in size than ε₂ in both, and no such range is 0.05 eV wide. Within that stretch it comes nearest at 0.73 eV, where ε is −25 + 33i along a, 19 + 25i along b and 18 + 44i along c."]}, "run_times": {"this_property": ["r²SCAN single point with independent-particle optics (4 atoms, 864 k-points, 47 bands, k·p interpolation between the k-points): 48 s on 4 vCPUs (AMD EPYC)."]}}